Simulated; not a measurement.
{"formula": "Y2Br2Cl", "space_group": "C2/m", "property": "electric field gradients and quadrupole couplings", "method": {"name": "r²SCAN+rVV10", "program": "dft", "known_error": "In our tests on 74 crystals, 83 quadrupole couplings of various elements lay typically 10% from the measured ones, and within 25% four times in five, though small ones can be far off."}, "notes": ["The gradients are for atoms at rest. Vzz is the tensor's principal value of largest size. A coupling is the size of eQVzz/h, for the isotope's tabulated quadrupole moment Q (Stone, IAEA, INDC(NDS)-0833, 2021). A site's number counts its element's sites in the structure's order."], "caution": "Some of these results are doubtful; see the notes after them.", "values": {"sites": {"Y1": {"Vzz_1e21_V_per_m2": -1.27, "asymmetry": 0.67}, "Y2": {"Vzz_1e21_V_per_m2": 2.39, "asymmetry": 0.65}, "Br1": {"Vzz_1e21_V_per_m2": -6.52, "asymmetry": 0.79, "isotope": "79Br", "quadrupole_coupling_size_MHz": 48.7, "highest_NQR_line_MHz": 26.7}, "Br2": {"Vzz_1e21_V_per_m2": 3.44, "asymmetry": 0.49, "isotope": "79Br", "quadrupole_coupling_size_MHz": 25.6, "highest_NQR_line_MHz": 13.3}, "Cl": {"Vzz_1e21_V_per_m2": -2.69, "asymmetry": 0.95, "Vzz_axis": "at 64° to its shortest bond (to Y)", "isotope": "35Cl", "quadrupole_coupling_size_MHz": 5.31, "highest_NQR_line_MHz": 3.02}}}, "structure": {"cell": {"a": 15.472, "b": 3.896, "c": 10.313, "beta": 117.35}, "sites": [["Y", "4i", 0.0887, 0, 0.4524], ["Y", "4i", 0.3655, 0, 0.2137], ["Br", "4i", 0.1557, 0, 0.0154], ["Br", "4i", 0.4461, 0, 0.772], ["Cl", "4i", 0.2767, 0, 0.3889]], "relaxed_in": "r²SCAN+rVV10", "starting_structure": "a calculated one from the Open Quantum Materials Database"}, "ground_state": {"method": "r²SCAN+rVV10", "program": "dft", "energy_above_hull_meV_per_atom": 0, "magnetic_order": "none"}, "notes_on_the_results": {"notes": ["By Löwdin's projections, Cl's p orbital along the axis of Vzz holds 1.83 electrons, and the two across it 1.80 each on average. These counts move charge from anions to cations, so they compare only between sites with like neighbours, and to about 0.03 electron. In our tests an imbalance of under 0.2 electron followed the gradient poorly.", "Where the asymmetry is near 1, Vzz's sign and axis say little.", "The remaining notes are on the crystal's structure and ground state.", "The crystal's strongest bonds, judged by their lengths, formed layers before its relaxation, and now form a three-dimensional network.", "At its size, the gap in r²SCAN+rVV10 is typically 20 to 40% too narrow, by our tests, and can be under half the real one."]}, "run_times": {"this_property": ["r²SCAN+rVV10 single point with electric field gradients (10 atoms, 144 k-points): 8 s on 16 vCPUs (Intel Xeon).", "r²SCAN+rVV10 single point (10 atoms, 144 k-points): 13 s on 16 vCPUs (Intel Xeon).", "Together these used 5.6 vCPU-minutes."]}}